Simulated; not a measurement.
{"formula": "Fr2KYBr6", "space_group": "Fm-3m", "property": "spin–orbit splittings at the band edges", "method": {"name": "r²SCAN with spin–orbit coupling", "program": "dft", "known_error": "In our tests on 11 semiconductors with no atom heavier than tellurium, r²SCAN's split-off energies were typically 5% under the measured ones (in Carrier and Wei, arXiv:cond-mat/0403409), while its gaps are usually too narrow, and its spin splittings have had only one test against measurement (Sakano et al., arXiv:1205.3005)."}, "notes": ["The bands, and so the gap, were made self-consistent with spin–orbit coupling, with no atom moved.", "The crystal has an inversion, which with time reversal keeps every level twofold, so no band's spins are split.", "The remaining notes are on the crystal's structure and ground state.", "Nearly all the compounds of Fr from which the hull is built are copies of like elements' compounds, so a missing competing phase is likelier than usual.", "The gap of a halide in r²SCAN+rVV10 is typically 25 to 35% too narrow, by our tests."], "structure": {"cell": {"a": 11.661}, "sites": [["Fr", "8c", 0.25, 0.25, 0.25], ["K", "4a", 0, 0, 0], ["Y", "4b", 0.5, 0.5, 0.5], ["Br", "24e", 0.2627, 0, 0]], "relaxed_in": "r²SCAN+rVV10", "starting_structure": "a guess, made by putting other elements into another crystal's structure, with its cell estimated from like compounds, by learned potentials and a fit to DFT's volumes"}, "values": {"r²SCAN_gap_without_the_coupling_eV": 4.88, "r²SCAN_gap_with_the_coupling_eV": 4.77, "valence_top_at": "Γ", "conduction_bottom_at": "Γ", "valence_spin_splitting_meV": 0, "valence_spin_splitting_coefficient_α_eV_Å": 0, "conduction_spin_splitting_meV": 0, "conduction_spin_splitting_coefficient_α_eV_Å": 0}, "ground_state": {"method": "r²SCAN+rVV10", "program": "dft", "energy_above_hull_meV_per_atom": 4, "magnetic_order": "none"}, "notes_on_the_results": {"notes": ["Without the coupling, the valence edge at Γ is a threefold level. With it, the second pair of levels there lies under 1 meV lower than the first, and the third 121 meV lower. The closest fit to one threefold level has a split-off energy of 121 meV. That doesn't count as a value, since without the coupling another level lies only 214 meV beyond it, and may be among those pairs.", "Without the coupling, the conduction edge at Γ is a threefold level. With it, the second pair of levels there lies under 1 meV higher than the first, and the third 44 meV higher. The closest fit to one threefold level has a split-off energy of 44 meV, with the reverse of the coupling's sign in p orbitals. That doesn't count as a value, since without the coupling another level lies only 72 meV beyond it, and may be among those pairs."]}, "run_times": {"this_property": ["r²SCAN single point, 2 runs (10 atoms): 5 s (3×3×3 k-mesh) and 9 s (5×5×5 k-mesh) on 4 vCPUs (AMD EPYC).", "r²SCAN single point with band energies, 2 runs (10 atoms, 3×3×3 k-mesh): 10 s (bands at 2 k-points) and 17 s (bands at 22 k-points) on 4 vCPUs (Intel Xeon).", "r²SCAN+SOC single point with band energies (10 atoms, 3×3×3 k-mesh, with a search for the band edges over many further k-points): 48 s on 16 vCPUs (Intel Xeon).", "Together these used 16 vCPU-minutes."]}}